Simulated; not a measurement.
{"formula": "Ba2Pt4InSn3", "space_group": "P-4m2", "property": "relaxed structure and formation energy", "method": {"name": "r²SCAN", "program": "our DFT code", "known_error": "On alloys and other crystals with few anions or none in our tests, it missed measured formation enthalpies by 0.05 eV per atom and volumes by 1.5% on average. Its competing phases and elements may have used any of our builds. Put on one zero, their energies agreed within 0.13 meV per atom in nine of ten, but about one magnetic run in fifty ended in another state."}, "notes": ["A learned potential took the relaxation's first steps, and DFT finished it. No distortion of lower symmetry was looked for, except any that an order of spins or orbitals brings, so the crystal may be unstable against one.", "The values with spin–orbit coupling rest on a further run, with no atom moved. All the others leave it out. In our tests on six compounds, our DFT code and VASP differed by 0.01 eV per atom on average in the coupling's effect on the formation energy.", "The hull is built from a list of measured and predicted phases of these elements, in the same method. Most of those were relaxed by a learned potential and then loosely by DFT, which in a few left the potential's cell as it was.", "In our tests the cohesive energies of 22 transition metals missed by 0.4 eV per atom on average, and a compound carries its elements' errors in proportion.", "The states at the Fermi level are averaged over about 0.1 eV.", "A label such as Pt1 counts that element's sites, in the structure's order.", "The formation energy is relative to bcc Ba, fcc Pt, tetragonal In and grey Sn.", "Our list of phases has no other structure of this formula, so none was compared.", "r²SCAN puts grey tin, the reference for Sn, about 0.1 eV per atom too far below white tin, the metal (against the real difference in Mehl et al., arXiv:2010.07168). So a metal's formation energy can be about 0.1 eV too high for each Sn atom, as our fit to measured intermetallics also finds, with a wide scatter. That changes its energy above the hull only where elemental Sn is a competing phase."], "structure": {"cell": {"a": 4.767, "c": 10.688}, "sites": [["Ba", "2g", 0, 0.5, 0.2451], ["Pt", "1a", 0, 0, 0], ["Pt", "1b", 0.5, 0.5, 0], ["Pt", "2g", 0, 0.5, 0.6277], ["In", "1c", 0.5, 0.5, 0.5], ["Sn", "1d", 0, 0, 0.5], ["Sn", "2g", 0, 0.5, 0.8802]], "relaxed_in": "r²SCAN", "before_relaxation": {"source": "a calculated one from the Alexandria database", "space_group": "P-4m2", "cell": {"a": 4.813, "c": 10.739}, "sites": [["Ba", "2g", 0, 0.5, 0.245], ["Pt", "1a", 0, 0, 0], ["Pt", "1b", 0.5, 0.5, 0], ["Pt", "2g", 0, 0.5, 0.6278], ["In", "1c", 0.5, 0.5, 0.5], ["Sn", "1d", 0, 0, 0.5], ["Sn", "2g", 0, 0.5, 0.8807]]}}, "values": {"formation_energy_eV_per_atom": -0.849, "energy_above_hull_meV_per_atom": 8, "cohesive_energy_eV_per_atom": 4.75, "band_gap_eV": 0.0, "states_at_fermi_level_per_eV_per_atom": 0.58, "unenhanced_sommerfeld_coefficient_mJ_per_K2_per_mol_of_atoms": 1.36, "density_g_per_cm3": 10.43, "volume_Å3_per_atom": 24.29, "magnetic_order": "none", "formation_energy_with_spin_orbit_eV_per_atom": -0.817, "band_gap_with_spin_orbit_eV": 0.0, "states_at_fermi_level_with_spin_orbit_per_eV_per_atom": 0.58, "dimensions_of_bonding": 3, "is_polar": false, "nearest_neighbours_Å": {"Pt–Sn": 2.7, "Pt–In": 2.75, "Ba–Pt": 3.54}, "neighbours": {"Ba": "8 Pt (4 at 3.54 and 4 at 3.63 Å), 2 In at 3.62 Å and 6 Sn (2 at 3.62 and 4 at 3.63 Å) [1 more Sn at 3.90 Å]", "Pt1 and Pt2": "4 Sn at 2.71 Å, 4 Pt at 3.37 Å and 4 Ba at 3.54 Å", "Pt3": "3 Sn (1 at 2.70 and 2 at 2.75 Å), 2 In at 2.75 Å and 4 Ba at 3.63 Å", "In": "4 Pt at 2.75 Å, 4 Sn at 3.37 Å and 4 Ba at 3.62 Å", "Sn1": "4 Pt at 2.75 Å, 4 In at 3.37 Å and 4 Ba at 3.62 Å [distorted cuboctahedron]", "Sn2": "5 Pt (1 at 2.70 and 4 at 2.71 Å) and 4 Ba at 3.63 Å [1 more Ba at 3.90 Å]"}, "lowest_mixture_of_other_formulas": [{"formula": "BaPt2Sn2", "space_group": "P2_1/m", "share_of_atoms": 0.5, "formation_energy_eV_per_atom": -0.869, "structure_is_from": "OQMD"}, {"formula": "BaPt2InSn", "space_group": "P2_1/m", "share_of_atoms": 0.5, "formation_energy_eV_per_atom": -0.846, "structure_is_from": "OQMD"}], "energy_above_that_mixture_meV_per_atom": 8}, "notes_on_the_results": {"notes": ["No lower state came from starting with parallel or opposed spins."]}, "run_times": {"relaxation_and_ground_state": ["The learned potential PET-MAD, first guess at the structure, which DFT may not use (10 atoms): 9 s on 4 vCPUs (AMD EPYC).", "Our DFT code, r²SCAN single point, 10 runs: from 12 s (10 atoms, 128 k-points, light settings) to 40 s (20 atoms, 64 k-points, spin-polarised, light settings) on 4 vCPUs (AMD EPYC), summing to 4.3 min.", "Our DFT code, r²SCAN single point (20 atoms, 64 k-points, spin-polarised, light settings): 32 s on 16 vCPUs (AMD EPYC).", "Our DFT code, r²SCAN relaxation (10 atoms, 192 k-points, 5 steps): 13 s on 16 vCPUs (AMD EPYC).", "Our DFT code, r²SCAN single point with band energies (10 atoms, 192 k-points, bands at 93 k-points): 26 s on 16 vCPUs (AMD EPYC).", "Our DFT code, r²SCAN single point with density of states (10 atoms, 72 k-points, 576-point k-mesh for the density of states): 35 s on 4 vCPUs (AMD EPYC).", "Our DFT code, r²SCAN+SOC single point with density of states (10 atoms, 72 k-points, 576-point k-mesh for the density of states): 35 s on 16 vCPUs (AMD EPYC).", "Together these used 48 vCPU-minutes."]}}